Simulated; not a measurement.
{"formula": "PtInF6", "space_group": "P-1", "property": "effective masses", "method": {"name": "r²SCAN without spin–orbit coupling or phonons, as the bare bands' conductivity masses, averaged over each edge's carriers at 300 K", "program": "The DFT code and BoltzTraP2 26.3.1", "known_error": "We have no test on magnets or on bands as narrow as its holes', whose masses depend strongly on the functional, and whose real carriers often hop as small polarons."}, "notes": ["A carrier's mass is the harmonic mean over directions.", "The distance to the next band is the least at one k-point, among the states within 0.1 eV of the edge.", "Spin–orbit coupling on its heavy atoms can change the masses markedly.", "The moments are held in their order, which a real crystal may have lost at 300 K. Another order, even of nearly the same energy, can halve or double a heavy mass.", "Values are capped at 50 mₑ. A heavier mass is only rough, and the interpolation's noise can make it far too light.", "The remaining notes are on the crystal's structure and ground state.", "With spin–orbit coupling a gap in r²SCAN is usually too narrow, so it needn't be nearer the real one than the gap without.", "The magnetic orders were compared without spin–orbit coupling, which is strong on Pt, and can change which is lowest.", "r²SCAN can choose the wrong magnetic order, or give one to a crystal that really has none."], "caution": "Some of these results are doubtful; see the notes after them.", "structure": {"cell": {"a": 5.022, "b": 5.111, "c": 5.601, "alpha": 89.51, "beta": 64.25, "gamma": 62.04}, "sites": [["Pt", "1a", 0, 0, 0], ["In", "1g", 0, 0.5, 0.5], ["F", "2i", 0.1462, 0.0969, 0.2463], ["F", "2i", 0.1668, 0.2333, 0.7544], ["F", "2i", 0.4807, 0.4216, 0.2618]], "relaxed_in": "r²SCAN", "starting_structure": "a calculated one from the Alexandria database"}, "values": {"electron_mass_mₑ": 2.2, "electron_masses_by_direction_mₑ": {"at 18° from the normal to the ab plane": 1.4, "at 16° from a": 2.6, "at 22° from the normal to the ac plane": 3.5}, "electron_density_of_states_mass_mₑ": 2.3, "effective_density_of_conduction_states_at_300_K_per_cm3": 8.7e+19, "distance_to_the_next_conduction_band_of_its_spin_eV": 0.49, "hole_mass_mₑ": 28, "hole_masses_by_direction_mₑ": {"at 19° from [1−1−1]": 16, "at 12° from [1−11]": 29, "at 17° from [110]": "over 50"}, "hole_density_of_states_mass_mₑ": 15, "effective_density_of_valence_states_at_300_K_per_cm3": 1.5e+21, "distance_to_the_next_valence_band_of_its_spin_eV": 0.84}, "ground_state": {"method": "r²SCAN", "program": "dft", "energy_above_hull_meV_per_atom": 71, "magnetic_order": "antiferromagnetic"}, "notes_on_the_results": {"notes": ["Holes: 16.3 mₑ at 19° from [1−1−1], 29.3 at 12° from [1−11] and 79 at 17° from [110], with a harmonic mean of 27.8. Their density-of-states mass, with all bands and valleys, is 15.1 mₑ. At the edge's own wavevector, the next band of its spin lies 0.86 eV lower. Among the states within 0.1 eV of the edge, that vertical distance falls to about 0.84 eV.", "The gap of these bands, 1.38 eV, is well under HSE06's, 2.81, so their edges may be other states than the real ones, or have other shapes.", "The magnetic cell is twice as large as the crystal's primitive cell. That folds the bands, so the next band can be the same one, brought from another wavevector.", "The remaining notes are on the crystal's structure and ground state.", "Without a U, the gap in r²SCAN of a compound with moments on an open d shell can be several times too narrow."]}, "run_times": {"this_property": ["r²SCAN single point with band energies, 5 runs (16 atoms, 192 k-points, spin-polarised): from 22 s (bands at 83 k-points) to 39 s (bands at 320 k-points) on 16 vCPUs (AMD EPYC), summing to 2.5 min.", "BoltzTraP2, band interpolation and Boltzmann transport (16 atoms, 6 bands, 464 irreducible k-points): 6 s on 4 vCPUs (AMD EPYC).", "Together these used 40 vCPU-minutes."]}}